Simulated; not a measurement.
{"formula": "HoMnO3", "space_group": "P6_3cm", "property": "relaxed structure and ground state", "method": {"name": "r²SCAN+D3", "program": "our DFT code", "in_general": "The crystal is relaxed with density functional theory in our DFT code, a plane-wave PAW code, using r²SCAN+D3, with spin. That is r²SCAN, a meta-GGA functional, with the D3(BJ) correction for dispersion forces. DFT starts from a learned potential's guess (PET-MAD or PET-OMat) where that lies near the starting structure, and from the starting structure too where the guess goes far. A few collinear magnetic orders are tried wherever a moment survives, and the relaxation keeps the starting symmetry unless such an order lowers it. All this is at 0 K, for perfectly ordered crystals, without zero-point energy, spin–orbit coupling or a Hubbard U. D3 adds an attraction between pairs of atoms, whose strength goes by their elements and their numbers of neighbours. It is used with Becke–Johnson damping and without its three-body term. D4 has one, but its pair terms differ too, since they depend on charges and have other fitted numbers. In the binding between layers, chains or molecules, that difference outweighed the triples in about half of 38 crystals that we compared. For some elements the pairs' strength can change abruptly with the number of neighbours, which put steps of up to 75 meV per atom in the energies of their measured crystals as we scaled the cells. Such steps turned up with Cr, Mn, Fe, Co, Ni, Ge, Mo, Tc, Ru, Pd, In, Sn, W, Re, Tl and Pb, though seldom with some of them.", "caveats": ["Holding 4f in the core leaves false steps in formation energy. Beyond La's own error against measurement, our sesquioxides in plain r²SCAN are bound too weakly by 0.4 eV for each Pr, 0.25 for Nd and 0.1 for Sm, and too strongly by up to 0.1 for Tb to Er and 0.2 for Tm.", "The steps are smaller in alloys. The energy above competing phases mostly cancels these steps. A frozen 4f shell overstates the lanthanides' contraction. In our r²SCAN tests against measured cells, insulators' volumes were typically 2% too large with Pr or Nd and 1 to 2% too small with Dy to Tm, against 0.5% too large with Y, La or Lu.", "Our PAW files hold the 4f electrons of Ho in the core, as those of a trivalent ion, so its 4f moments and levels are left out unless a method treats that shell by name."]}, "notes": ["Ho is calculated as trivalent, with its 4f electrons held in the core, so their moment and levels are left out. Its PAW file is pslibrary's, regenerated by Quantum ESPRESSO 7.5's atomic code with an added f projector that was set by agreement with VASP.", "Holding 4f in the core leaves false steps in formation energy. Beyond La's own error against measurement, our sesquioxides in plain r²SCAN are bound too weakly by 0.4 eV for each Pr, 0.25 for Nd and 0.1 for Sm, and too strongly by up to 0.1 for Tb to Er and 0.2 for Tm. Gd's and Lu's, with 4f in the valence, are 0.15 and 0.2 too weak on that scale. The steps are smaller in alloys. The energy above competing phases mostly cancels these steps. A frozen 4f shell overstates the lanthanides' contraction. In our r²SCAN tests against measured cells, insulators' volumes were typically 2% too large with Pr or Nd and 1 to 2% too small with Dy to Tm, against 0.5% too large with Y, La or Lu.", "The dispersion term of r²SCAN+D3 can change abruptly with an atom's number of neighbours. As we scaled measured crystals' cells, this put steps of up to 75 meV per atom in the energies of some with Mn. We didn't check this crystal or its elements' references for such a step. One could make its cell and energy wrong."], "structure": {"cell": {"a": 6.062, "c": 11.393}, "sites": [["Ho", "2a", 0, 0, 0], ["Ho", "4b", "1/3", "2/3", 0.0468], ["Mn", "6c", 0.3337, 0, 0.2769], ["O", "2a", 0, 0, 0.3002], ["O", "4b", "1/3", "2/3", 0.257], ["O", "6c", 0.3045, 0, 0.1137], ["O", "6c", 0.3614, 0, 0.4398]], "relaxed_in": "r²SCAN+D3", "starting_structure": "a measured one from the Crystallography Open Database", "before_relaxation": {"space_group": "P6_3cm", "cell": {"a": 6.141, "c": 11.412}, "sites": [["Ho", "2a", 0, 0, 0], ["Ho", "4b", "1/3", "2/3", 0.0425], ["Mn", "6c", 0.3224, 0, 0.2731], ["O", "2a", 0, 0, 0.2968], ["O", "4b", "1/3", "2/3", 0.2561], ["O", "6c", 0.3054, 0, 0.1131], ["O", "6c", 0.3567, 0, 0.4405]]}}, "values": {"volume_Å3_per_atom": 12.09, "density_g_per_cm3": 7.36, "formation_energy_eV_per_atom": -3.111, "band_gap_eV": 1.01, "least_direct_gap_eV": 1.01, "magnetic_order_without_4f_moments": "ferrimagnetic", "net_spin_moment_without_4f_moments_μB_per_formula_unit": 1.33, "largest_atomic_spin_moment_without_4f_moments_μB": 3.16}, "measured": ["Measured at an unlisted temperature: a = 6.141 Å and c = 11.412 Å (Muñoz et al., Chemistry of Materials 13, 1497, 2001; COD 4002323). The relaxed volume is 2.7% smaller. In the measured cell, the relaxed fractional coordinates put every atom within 0.08 Å of its measured place."], "notes_on_the_results": {"notes": ["Relaxed HoMnO₃: space group P6_3cm, 30 atoms in the primitive cell, 12.09 Å³ per atom, 7.36 g/cm³", "Neighbours: Ho1 and Ho2 have 7 O at 2.25 to 2.39 Å. Mn has 5 O at 1.86 to 2.04 Å [MnO₅ trigonal bipyramid]. O1 and O2 have 3 Mn at 2.03 to 2.04 Å and 1 Ho at 2.28 to 2.39 Å. O3 and O4 have 1 Mn at 1.86 to 1.87 Å and 3 Ho at 2.25 to 2.30 Å. The shortest Ho–Mn distance is 3.25 Å, Mn–Mn 3.50 Å and Ho–Ho 3.50 Å.", "Formation energy: −3.111 eV per atom, from hcp Ho (space group P6_3/mmc, with weak ferromagnetic 5d moments in r²SCAN+D3), antiferromagnetic δ-Mn (space group Im-3m, not its usual form) and O₂ molecules.", "Magnetism: undecided, since the lowest states are too close to rank with confidence. One has opposed spins and no net moment, and the results here are for another, which is ferrimagnetic, with a net moment of 1.33 μB per formula unit (μ₀M = 0.257 T). Spins are opposed in 2/3 of the Mn–Mn pairs at 3.50 Å. The moments within atomic spheres, whose radii are about 0.4 of each atom's shortest bond and so grow with it, are Mn 3.16 and −3.09 μB. Ho's 4f moment is left out, since its 4f electrons are held in the core.", "This is the lowest state found from 13 collinear starts. On the structure relaxed from parallel spins, rougher runs with fewer k-points give the states these energies in meV per Mn, by the share of Mn–Mn pairs that are opposed: this order (2/3 at 3.52 Å and 4/9 at 6.04 Å), −46; 2/3 at 3.52 Å and 5/9 at 6.04 Å, −46; 2/3 at 3.52 Å and 2/3 at 6.04 Å, −44; 4/9 at 3.52 Å and 2/9 at 6.04 Å, −27; parallel, 0. With each relaxed and with the full k-points, this state lies 49 meV per Mn below parallel spins. The list leaves out further states, from −27 up. In the list, the state at 0 is a metal.", "Band gap (r²SCAN+D3): 1.01 eV, direct, at Γ. Both edges belong to the majority spin."], "on_the_method": {"caveats": ["Its ground state is ferrimagnetic by opposed spins, unequal in size or number, on sites that are all alike in the starting structure."]}}, "run_times": {"this_calculation": ["The learned potential PET-OMat, first guess at the structure, which DFT may not use (30 atoms): 8 s on 4 vCPUs (AMD EPYC).", "Our DFT code, r²SCAN+D3 single point (30 atoms, 32 k-points, spin-polarised): 45 s on 4 vCPUs (AMD EPYC).", "Our DFT code, r²SCAN+D3 single point, 20 runs (spin-polarised): from 9 s (30 atoms, 75 k-points, light settings) to 4.8 min (60 atoms, 54 k-points, light settings) on 16 vCPUs, summing to 17 min.", "Our DFT code, r²SCAN+D3 relaxation, 4 runs (spin-polarised, 6 steps): from 31 s (30 atoms, 32 k-points) to 2.1 min (60 atoms, 45 k-points) on 16 vCPUs, summing to 3.8 min.", "Our DFT code, r²SCAN+D3 single point with band energies, 2 runs (30 atoms, 144 k-points, spin-polarised): 75 s (bands at 5 k-points) and 87 s (bands at 51 k-points) on 16 vCPUs (Intel Xeon).", "s-dftd3, D3 dispersion energies at several volumes (30 atoms): 1 s on 4 vCPUs (AMD EPYC).", "Together these used 6.3 vCPU-hours."]}}